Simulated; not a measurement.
{"formula": "SrIn2Sn2", "space_group": "I4/mmm", "property": "relaxed structure and formation energy", "method": {"name": "r²SCAN", "program": "dft", "known_error": "On alloys and other crystals with few anions or none in our tests, it missed measured formation enthalpies by 0.05 eV per atom and volumes by 1.5% on average. Its competing phases and elements may have used any of our builds. Put on one zero, their energies agreed within 0.13 meV per atom in nine of ten, but about one magnetic run in fifty ended in another state."}, "notes": ["A learned potential took the relaxation's first steps, and DFT finished it. No distortion of lower symmetry was looked for, except any that an order of spins or orbitals brings, so the crystal may be unstable against one.", "The values with spin–orbit coupling rest on a further run, with no atom moved. All the others leave it out.", "The hull is built from a list of measured and predicted phases of these elements, in the same method. Most of those were relaxed by a learned potential and then loosely by DFT, which in a few left the potential's cell as it was.", "The states at the Fermi level are averaged over about 0.1 eV.", "The formation energy is relative to fcc Sr (ferromagnetic in r²SCAN, unlike the real metal; the moments lower that metal by about 8 meV per Sr atom), tetragonal In and grey Sn.", "r²SCAN puts grey tin, the reference for Sn, about 0.1 eV per atom too far below white tin, the metal (against the real difference in Mehl et al., arXiv:2010.07168). So a metal's formation energy can be about 0.1 eV too high for each Sn atom, as our fit to measured intermetallics also finds, with a wide scatter. That changes its energy above the hull only where elemental Sn is a competing phase."], "caution": "Some of these results are doubtful; see the notes after them.", "values": {"formation_energy_eV_per_atom": -0.316, "energy_above_hull_meV_per_atom": 72, "cohesive_energy_eV_per_atom": 2.94, "band_gap_eV": 0.0, "states_at_fermi_level_per_eV_per_atom": 0.36, "unenhanced_sommerfeld_coefficient_mJ_per_K2_per_mol_of_atoms": 0.86, "density_g_per_cm3": 6.02, "volume_Å3_per_atom": 30.6, "magnetic_order": "none", "formation_energy_with_spin_orbit_eV_per_atom": -0.32, "band_gap_with_spin_orbit_eV": 0.0, "states_at_fermi_level_with_spin_orbit_per_eV_per_atom": 0.37, "dimensions_of_bonding": 3, "is_polar": false, "nearest_neighbours_Å": {"In–In": 2.78, "In–Sn": 2.97, "Sr–Sn": 3.8}, "neighbours": {"Sr": "8 Sn at 3.80 Å and 10 In (8 at 4.00 and 2 at 4.06 Å)", "In": "1 In at 2.78 Å, 4 Sn at 2.97 Å and 5 Sr (4 at 4.00 and 1 at 4.06 Å)", "Sn": "4 In at 2.97 Å, 4 Sn at 3.75 Å and 4 Sr at 3.80 Å"}, "lowest_mixture_of_other_formulas": [{"formula": "SrInSn", "space_group": "P6_3/mmc", "share_of_atoms": 0.4, "formation_energy_eV_per_atom": -0.633, "structure_is_by_analogy": true}, {"formula": "SrIn4", "space_group": "I4/mmm", "share_of_atoms": 0.333, "formation_energy_eV_per_atom": -0.407, "structure_is_from": "the Materials Project"}, {"formula": "Sn", "share_of_atoms": 0.267}], "energy_above_that_mixture_meV_per_atom": 72}, "structure": {"cell": {"a": 5.3, "c": 10.894}, "sites": [["Sr", "2a", 0, 0, 0], ["In", "4e", 0, 0, 0.3724], ["Sn", "4d", 0, 0.5, 0.25]], "relaxed_in": "r²SCAN", "before_relaxation": {"source": "a calculated one from the Alexandria database", "space_group": "I4/mmm", "cell": {"a": 5.32, "c": 11.063}, "sites": [["Sr", "2a", 0, 0, 0], ["In", "4e", 0, 0, 0.3738], ["Sn", "4d", 0, 0.5, 0.25]]}}, "notes_on_the_results": {"notes": ["Another structure of this formula, one from Alexandria in space group P-3m1, lies 64 meV per atom below the crystal. That structure has a formation energy of −0.381 eV per atom and 31.7 Å³ per atom, and is listed with 5 atoms in its primitive cell. On its own mesh of k-points, that structure's gap is zero in r²SCAN.", "No moments survive from a start with parallel spins."]}, "run_times": {"relaxation_and_ground_state": ["The learned potential PET-MAD, first guess at the structure, which DFT may not use (5 atoms): 11 s on 4 vCPUs (AMD EPYC).", "r²SCAN single point, 3 runs (5 atoms): from 9 s (200 k-points, light settings) to 13 s (200 k-points, spin-polarised, light settings) on 4 vCPUs (Intel Xeon), summing to 34 s.", "r²SCAN relaxation, 2 runs (5 atoms, 245 k-points): 13 s (2 steps) and 26 s (7 steps) on 4 vCPUs (Intel Xeon).", "r²SCAN relaxation (5 atoms, 600 k-points, 5 steps): 20 s on 16 vCPUs (Intel Xeon).", "r²SCAN single point with band energies (5 atoms, 288 k-points, bands at 153 k-points): 27 s on 4 vCPUs (Intel Xeon).", "r²SCAN single point with density of states (5 atoms, 147 k-points, 1,176-point k-mesh for the density of states): 21 s on 4 vCPUs (Intel Xeon).", "r²SCAN+SOC single point with density of states (5 atoms, 147 k-points, 1,176-point k-mesh for the density of states): 18 s on 16 vCPUs (Intel Xeon).", "Together these used 19 vCPU-minutes."]}}